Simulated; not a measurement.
{"material": "amorphous Si₁₀Te₉₀ oxide", "nominal_atomic_percent": {"O": 66.67, "Si": 3.33, "Te": 30.0}, "how_its_cells_were_made": "The learned potential PET-MAD-S 1.6 cooled 6 melts of about 100 atoms (starting temperature 2600 to 3200 K) at 58 to 70 K/ps, with its pressure corrected to DFT's, to 45% of their starting temperature, and then to 300 K in a few ps. VASP, in r²SCAN+rVV10 without spin, then relaxed each glass's atoms and volume at 0 K. Springs kept the hot anions from pairing. So fast a quench leaves more disorder than a real glass has, and the composition may really crystallise or unmix.", "cell": "Number 1 of 6. One cell's values scatter about the glass's.", "atoms_in_the_cell": {"O": 66, "Si": 3, "Te": 30}, "structure": {"method": "A learned potential's quench, last relaxed in r²SCAN+rVV10 by our DFT code.", "cubic_cell_side_angstrom": 11.519, "positions_angstrom": {"O": [[0.1, 0.06, 11.13], [10.91, 10.1, 7.12], [0.48, 10.42, 4.69], [8.05, 3.67, 0.97], [10.91, 8.96, 1.84], [8.22, 8.37, 2.29], [9.12, 5.69, 6.92], [3.37, 7.74, 9.44], [2.74, 11.41, 3.97], [2.91, 5.14, 10.1], [7.61, 0.41, 0.76], [0.66, 0.01, 2.16], [10.66, 9.55, 9.9], [10.7, 3.11, 2.02], [4.91, 5.16, 0.25], [7.91, 6.38, 0.5], [10.18, 0.82, 4.08], [4.21, 5.46, 7.89], [2.06, 4.67, 6.26], [8.26, 0.51, 8.1], [5.44, 6.68, 4.83], [4.39, 2.6, 0.05], [3.38, 1.99, 2.39], [5.88, 6.38, 9.68], [1.27, 11.24, 8.74], [0.97, 8.57, 8.61], [4.95, 9.05, 7.93], [0.94, 0.82, 6.34], [8.58, 10.68, 5.64], [10.03, 4.51, 4.55], [0.98, 6.62, 2.01], [7.82, 2.32, 10.2], [0.13, 4.6, 8.84], [0.5, 5.42, 11.38], [5.11, 0.13, 2.13], [10.66, 3.24, 6.81], [10.4, 6.78, 9.71], [3.16, 2.52, 4.82], [7.18, 5.15, 2.86], [8.06, 9.1, 11.19], [7.85, 1.78, 5.48], [5.84, 2.66, 3.55], [4.75, 0.23, 7.09], [2.41, 4.27, 1.28], [2.64, 0.32, 0.14], [3.86, 10.27, 10.21], [11.1, 7.4, 4.22], [8.61, 9.29, 8.48], [3.7, 2.71, 7.41], [7.5, 10.76, 3.36], [10.18, 2.14, 9.27], [7.28, 4.44, 8.77], [0.97, 2.59, 10.52], [3.91, 1.29, 9.4], [4.31, 8.24, 0.4], [9.72, 5.62, 2.07], [5.16, 8.65, 2.98], [3.72, 6.4, 2.35], [6.14, 2.19, 8.21], [7.66, 8.43, 5.05], [3.14, 7.59, 6.44], [6.46, 10.69, 9.39], [6.72, 6.71, 7.03], [5.08, 9.71, 5.41], [6.93, 4.32, 5.46], [9.73, 4.43, 10.68]], "Si": [[10.99, 5.35, 10.14], [4.68, 1.58, 8.01], [8.18, 5.19, 1.58]], "Te": [[0.41, 2.63, 8.71], [8.05, 2.45, 8.28], [4.22, 8.18, 4.67], [7.54, 3.19, 4.03], [4.43, 0.57, 11.07], [9.3, 2.7, 11.38], [7.59, 6.24, 8.69], [4.74, 4.72, 9.83], [2.67, 6.61, 7.97], [3.72, 3.95, 5.93], [1.22, 10.55, 6.75], [6.65, 10.63, 1.63], [8.32, 10.72, 9.74], [5.26, 7.2, 1.66], [1.06, 1.3, 0.68], [4.94, 8.73, 9.96], [7.35, 6.34, 5.24], [11.15, 4.65, 2.91], [10.78, 5.01, 6.31], [6.02, 10.29, 7.06], [8.82, 9.5, 4.03], [4.26, 1.04, 3.85], [0.84, 0.66, 3.98], [9.19, 7.96, 0.7], [9.5, 0.8, 5.83], [1.03, 10.02, 10.17], [4.25, 3.65, 1.63], [0.65, 8.3, 3.03], [10.53, 8.47, 8.26], [2.2, 6.05, 0.52]]}}, "density": {"method": "The volume that VASP's r²SCAN+rVV10 gave after the learned potential's quench.", "known_error": "It was 4% from the measured density (root mean square) in 45 oxide glasses and dense films.", "g_per_cm3": 5.4}, "thermal_conductivity": {"method": "Calculated by the harmonic theory of Allen and Feldman, in r²SCAN+rVV10 without spin, by our plane-wave PAW DFT code. That relaxed the cell's atoms again at its volume, to 0.003 eV/Å, and found its force constants by perturbation theory, at 500 eV and Γ. They were interpolated to 4×4×4 wavevectors, with the long-ranged forces of the Born charges. A mode's diffusivity sums its couplings to the others by the heat flux, and we gave that sum's delta function a Gaussian's standard deviation of 0.94 meV, which is four spacings of the lower half of the modes. The modes have Bose–Einstein statistics, and the structure is frozen at every temperature. Anharmonicity, the long free paths of sound waves, any electrons' heat and a film's interfaces are left out.", "known_error": "It usually reads low, and it failed its check on films. For about 55 bulk oxide glasses at room temperature, it gave a median 0.8 of the measured value, and 0.65 to 1.1 for eight in ten. About a quarter of those were measured as diffusivities, which we multiplied by our own heat capacities. For 19 oxide and nitride films the median was 0.8 too, but that range was 0.5 to 1.6, and it predicted the changes between one laboratory's films no better than assuming none. In–Zn and In–Ga–Zn oxides read 0.45 to 0.75, and no oxide of Hf or Zr could be checked. Other temperatures are nearly unchecked, and the cold values can be much lower still, as Si₃N₄'s was at 100 K.", "cautions": ["Some of these results are doubtful; see the notes after them."], "at_300_k_w_per_m_k": 0.536, "along_x_y_and_z_at_300_k_w_per_m_k": [0.417, 0.561, 0.63], "by_temperature_w_per_m_k": {"100 K": 0.326, "150 K": 0.41, "200 K": 0.467, "250 K": 0.507, "300 K": 0.536, "400 K": 0.572, "500 K": 0.593, "600 K": 0.605}, "notes_on_the_results": {"cautions": ["In this cell, some interpolated modes away from Γ are imaginary, and are left out."]}}, "dielectric_response": {"method": "Perturbation theory in r²SCAN+rVV10 by our DFT code, on a shifted 2×2×2 mesh, with the ions' part from the harmonic modes at Γ. One soft mode can dominate that part in a cell.", "known_error": "These weren't themselves checked against measurements. In 356 oxide cells both constants were a median 2% above those of a method in VASP, whose static constant erred by about 25% against measured oxides. That one was 1.6 to 1.8 times too high for five of nine films with much La or Zr, and only 0.4 to 0.6 of the four highest measured constants, those of Nb₂O₅, SrTa₂O₆, LaLuO₃ and a bismuth borate.", "electronic_dielectric_constant": 4.5, "static_dielectric_constant": 27.5, "mean_born_charges_e": {"O": -2.22, "Si": 3.79, "Te": 4.51}}, "run_times": ["r²SCAN+rVV10 relaxation, perturbation theory with a field and Allen–Feldman sums in our DFT code (99 atoms): 733 s on 16 vCPUs (AMD EPYC)."]}